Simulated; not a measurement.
{"formula": "GaAs", "space_group": "F-43m", "property": "point defect", "of": {"defect": "Ge on Ga's site"}, "method": {"name": "r²SCAN supercell at one k-point, searched from several starting structures in PBEsol, corrected for its size, and set against HSE06's band edges, with the energies of the states that are stable or nearly so from a larger supercell of 128 atoms", "program": "VASP 6.6.1, with our DFT code for the band edges and the permittivity, and pydefect 0.10.1 for the correction", "known_error": "Twenty donors' levels were 0.15 eV from measured ones on average, but the seven deeper than 0.1 eV were 0.4 off and the worst 1.4; formation energies were 0.5 eV off for Schottky and Frenkel pairs, nearly all in halides, and a like calculation of neutral oxygen vacancies was 0.8 eV off; those tests had no larger supercell."}, "notes": ["A DX centre isn't ruled out, since the search has missed that deep state of charge −1 in other such donors. Only the nearest neighbours are listed, so longer bonds may be left out."], "caution": "Some of these results are doubtful; see the notes after them.", "structure": {"cell": {"a": 5.666}, "sites": [["Ga", "4a", 0, 0, 0], ["As", "4c", 0.25, 0.25, 0.25]], "relaxed_in": "r²SCAN", "starting_structure": "a measured one from the Crystallography Open Database"}, "values": {"host_band_gap_eV": 1.35, "stable_charges": [1, 0], "further_charges_may_be_stable": true, "transition_levels": [{"charges": "+1/0", "above_valence_band_eV": 1.35, "below_conduction_band_eV": 0.01, "kind": "shallow donor"}], "formation_energy_with_fermi_level_at_valence_band_top_eV": {"+1": -0.32, "0": 1.03, "-1": 2.92}, "formation_energy_with_fermi_level_in_mid_gap_eV": 0.36, "growth_for_these_energies": {"favours_the_defect": "most", "chemical_potentials_from_elements_at_0_K_eV": {"Ge": -0.05, "Ga": -0.84}, "in_equilibrium_with": ["solid GeAs from the Materials Project"]}}, "measured": ["Measured on GaAs (F-43m): defect level below the conduction band 5.9 meV, or 0.0059 eV (for Ge, donor, on Ga site).", "Measured on GaAs (F-43m): defect level below the conduction band 0.0061 eV (for Ge, donor, on Ga site).", "Measured on GaAs (F-43m): defect level below the conduction band 0.006 eV (for Ge, simple donor).", "Measured on GaAs (F-43m): defect level below the conduction band 5.908 meV (for Ge, donor).", "Measured on GaAs (F-43m): defect level below the conduction band 0.006 eV (for Ge, shallow donor)."], "ground_state": {"method": "r²SCAN", "program": "our DFT code", "energy_above_hull_meV_per_atom": 0, "magnetic_order": "none"}, "notes_on_the_results": {"notes": ["Charges from +1 to −3 were calculated, in a supercell of 54 atoms whose images lie 12.0 Å apart. There, at one mean-value k-point, away from Γ, VASP relaxed 17 defect structures with PBEsol, and then, with r²SCAN, the best at each charge that the defect held. A relaxation stops, often at its first step in the second functional, once it is predicted to gain under 4 meV more in the first or 8 meV in the second, and that gain is counted. One that runs out of steps may have up to 50 meV left. The size correction (after Kumagai and Oba) uses a static permittivity of 13.6.", "Aligned by the mean electrostatic potential, HSE06's valence-band top lies 0.16 eV below r²SCAN's, and its conduction-band bottom 0.25 eV above r²SCAN's, whose gap is 0.94 eV with the supercell's settings. Unless it is said below, a deep level stays put while those edges move, so its depth changes by that edge's shift.", "With r²SCAN, VASP also relaxed the states that are stable or nearly so in a larger supercell, of 128 atoms whose images lie 16.0 Å apart, and corrected them likewise. That changed their energies by −0.01 eV at +1 and −0.02 eV at 0. The results include those changes, while the structures and any other state's energy are the first cell's. Counting from the valence-band top, the first cell alone gave (+1/0) shallow, under 0.01 eV from the conduction-band bottom by a hydrogen-like model.", "The level (+1/0) is shallow: no deeper state of its electron was found by a search that began in PBEsol, and a hydrogen-like model with a calculated band mass of 0.072 free-electron masses binds it by under 0.01 eV. No negative state was found to be stable in the gap (though the crossing (+1/−1) lies only 0.26 eV inside the conduction band).", "At a charge of +1, it has 4 As at 2.47 Å, where Ga had 4 As at 2.45 Å.", "At a charge of −1 it or the atoms near it can rearrange, but the best such structure that was found misses being stable by 0.53 eV where it comes nearest: it has 3 As at 2.48 Å and 3 Ga at 2.99 Å, where Ga had 4 As at 2.45 Å, and lies 1.5 Å off the site.", "With the Fermi level at the valence-band top, the formation energy is 5.40 eV at a charge of −2 and 8.09 eV at −3. By these runs those charges are never stable, and in a larger cell the defect may not keep them.", "With the Fermi level less than 0.32 eV above the valence-band top its energy is below zero, so it would form until it had pushed the Fermi level back.", "The remaining notes are on the crystal's structure and ground state.", "At its size, the gap in r²SCAN is typically 20 to 40% too narrow, by our tests, and can be under half the real one."]}, "run_times": {"this_property": ["Our DFT code, r²SCAN single point (2 atoms, 6×6×6 k-mesh): 3 s on 4 vCPUs (AMD EPYC).", "Our DFT code, HSE06 single point with band energies (2 atoms, 7×7×7 k-mesh, bands at 1 k-point): 8 s on 16 vCPUs (AMD EPYC).", "Our DFT code, r²SCAN single point with band energies (2 atoms, 7×7×7 k-mesh, bands at 4 k-points): 4 s on 4 vCPUs (AMD EPYC).", "Our DFT code, r²SCAN DFPT Γ-point phonons, permittivity and Born charges with their ground state (2 atoms, 8×8×8 k-mesh, 8×8×8 k-mesh for the density and further k-points of its own for the field's response): 16 s on 4 vCPUs (Intel Xeon).", "pydefect, finite-size charge corrections, 25 runs: 2 to 4 s each on 4 vCPUs (AMD EPYC), summing to 72 s.", "Its runs, timed or not, include those on the perfect crystal, and any on an element, but not those behind its hull of competing phases."]}}